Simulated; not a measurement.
{"formula": "CrCoIr6", "space_group": "P4/mmm", "property": "electric field gradients and quadrupole couplings", "method": {"name": "r²SCAN", "program": "dft", "known_error": "These runs use the DFT code's usual PAW data, as the ground state did."}, "notes": ["The gradients are for atoms at rest. Vzz is the tensor's principal value of largest size. A coupling is the size of eQVzz/h, for the isotope's tabulated quadrupole moment Q (Stone, IAEA, INDC(NDS)-0833, 2021). A site's number counts its element's sites in the structure's order.", "Spin–orbit coupling is left out, which can move the gradients at and beside Ir. In our tests it moved some heavy elements' by next to nothing, and Bi's in Bi₂Se₃ by over half.", "The gradients are those of the magnetic state, whose order, uneven filling of the orbitals or slight distortion can give a site a gradient or an asymmetry that the structure's symmetry forbids. Where it makes a site's atoms differ, the largest is given. An NQR line leaves out the hyperfine field of that order, which would split it.", "The remaining notes are on the crystal's structure and ground state.", "r²SCAN puts the magnetic metals Cr, Fe and Co too low in energy beside many of their compounds, so one that has been made can seem unstable, most of all where that element is among its competing phases.", "r²SCAN can give a metal moments that are too large, or that the real one lacks, and can choose the wrong order."], "caution": "Some of these results are doubtful; see the notes after them.", "structure": {"cell": {"a": 5.374, "c": 3.79}, "sites": [["Cr", "1a", 0, 0, 0], ["Co", "1c", 0.5, 0.5, 0], ["Ir", "2f", 0, 0.5, 0], ["Ir", "4k", 0.2509, 0.2509, 0.5]], "relaxed_in": "r²SCAN", "starting_structure": "a calculated one from the Alexandria database"}, "values": {"sites": {"Cr": {"Vzz_1e21_V_per_m2": -0.17, "asymmetry": 0.0, "isotope": "53Cr", "quadrupole_coupling_size_MHz": 0.616, "highest_NQR_line_MHz": 0.308}, "Co": {"Vzz_1e21_V_per_m2": null}, "Ir1": {"Vzz_1e21_V_per_m2": 6.65, "asymmetry": 0.94, "Vzz_axis": "at right angles to c (towards a neighbouring Cr)", "isotope": "191Ir", "quadrupole_coupling_size_MHz": 131, "highest_NQR_line_MHz": 74.7}, "Ir2": {"Vzz_1e21_V_per_m2": -6.02, "asymmetry": 0.26, "Vzz_axis": "at right angles to c", "isotope": "191Ir", "quadrupole_coupling_size_MHz": 119, "highest_NQR_line_MHz": 60.1}}}, "ground_state": {"method": "r²SCAN", "program": "dft", "energy_above_hull_meV_per_atom": 33, "magnetic_order": "ferrimagnetic"}, "notes_on_the_results": {"notes": ["In 10²¹ V/m², Vzz comes out as −0.12 (asymmetry 0.00) at Co. That isn't given as a value, since it changes much with the k-points.", "By Löwdin's projections in the DFT code, Ir1's d orbitals hold 7.90 electrons, and dxy + dx²−y² − (dxz + dyz)/2 − dz² is −0.01, with z along the axis of Vzz; Ir2's d orbitals hold 7.90 electrons, and dxy + dx²−y² − (dxz + dyz)/2 − dz² is +0.07, with z along the axis of Vzz. These counts move charge from anions to cations, so they compare only between sites with like neighbours, and to about 0.03 electron. A positive imbalance makes Vzz more positive, but uneven p orbitals, which aren't counted, often outweigh it.", "The gradient at Ir1 and Ir2 is less sure than the known error says.", "At Cr, a coarser mesh of k-points may change the gradient by up to a quarter, or by 0.04 × 10²¹ V/m² where it is small.", "Where the asymmetry is near 1, Vzz's sign and axis say little."]}, "run_times": {"this_property": ["r²SCAN single point with electric field gradients (8 atoms, 3,564 k-points, spin-polarised): 59 s on 16 vCPUs (Intel Xeon).", "r²SCAN single point with electric field gradients on a coarser k-mesh as a check (8 atoms, 1,764 k-points, spin-polarised): 4.2 min on 4 vCPUs (Intel Xeon).", "r²SCAN single point (8 atoms, 784 k-points, spin-polarised): 2.1 min on 4 vCPUs (AMD EPYC).", "Together these used 41 vCPU-minutes."]}}